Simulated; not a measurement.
{"formula": "FePt", "space_group": "P4/mmm", "property": "dilute substitutional solute", "of": {"solute": "V"}, "method": {"name": "r²SCAN supercell, relaxed in a fixed cell and corrected for its strain", "program": "dft", "known_error": "In pure non-magnetic metals, plain r²SCAN missed 22 measured heats of solution by 0.13 eV on average and up to 0.5, 32 changes of volume by 0.6 Å³ and up to 3.8, with transition metals' the worst, and 18 bindings with a vacancy by 0.07 eV and up to 0.2, and all three heats at saturation were 0.3 to 0.7 eV too high; no compound was checked; no magnet was checked in this functional."}, "notes": ["Those differ slightly, which adds to the error of any difference between the runs, and can by itself fail a check.", "One atom of V took the place of one of Fe or Pt in a ferromagnetic supercell of 64 atoms that repeats every 10.7 Å, and the atoms were relaxed in the fixed cell. Each of two unlike sites was calculated.", "No site between the atoms was calculated. Each relaxation kept its starting symmetry, so a lower form with less would have been missed. Zero-point motion and the entropy of vibrations are left out.", "The values leave out spin–orbit coupling.", "The remaining notes are on the crystal's structure and ground state.", "r²SCAN can give a metal moments that are too large, or that the real one lacks, and can choose the wrong order."], "structure": {"cell": {"a": 2.732, "c": 3.726}, "sites": [["Fe", "1a", 0, 0, 0], ["Pt", "1d", 0.5, 0.5, 0.5]], "relaxed_in": "r²SCAN", "starting_structure": "a measured one from the Crystallography Open Database"}, "values": {"replaces": "Fe", "heat_of_solution_from_its_element_eV": -1.39, "chemical_potential_of_the_replaced_atom_for_that_heat_from_its_element_eV": -0.43, "heat_of_solution_at_saturation_eV": -0.04, "change_of_volume_Å3_per_solute_atom": 0.8, "solute_moment_μB": -1.8}, "ground_state": {"method": "r²SCAN", "program": "dft", "energy_above_hull_meV_per_atom": 0, "magnetic_order": "ferromagnetic"}, "notes_on_the_results": {"notes": ["Its heat of solution on Fe is −1.39 eV, counted from bcc V (space group Im-3m), so dissolving it gives off heat. That is for the growth of the host that favours the solute most, with a chemical potential, counted from the element at 0 K, of −0.43 eV for Fe, in equilibrium with solid Fe₃Pt₅ from Alexandria. It would be −0.32 eV on Pt, in the growth that favours each. So those differences aren't site preferences. In a growth in which the host is poorest in Fe, the V prefers the site of Fe to that of Pt by 1.42 eV. In a growth in which the host is poorest in Pt, the V prefers the site of Fe to that of Pt by 0.71 eV. At saturation the heat on Fe is −0.04 eV, with chemical potentials, counted from the elements at 0 K, of −1.28 eV for V and −0.37 eV for Fe, in equilibrium with solid VFe₅Pt₆ from Alexandria. That heat depends on how stable solid VFe₅Pt₆ really is, for which only a predicted structure was used. With little or no cost even then, it may dissolve far beyond the dilute limit, or form a compound that isn't listed.", "Relaxing moves the nearest atoms: 8 Pt by under 0.01 Å on average; 4 Fe by 0.01 Å inwards on average. By the cell's stress and the host's bulk modulus, each atom of V would swell the crystal by 0.8 Å³, or 6% of a mean atom's volume. The V has a moment of 1.75 μB, against the host's. It changes the crystal's net moment by −5.54 μB."]}, "run_times": {"this_property": ["Choice of a supercell: 3 s on 16 vCPUs (Intel Xeon).", "r²SCAN single point, 3 runs (2 atoms, 6,144 k-points, spin-polarised): 12 to 16 s each on 4 vCPUs (AMD EPYC), summing to 43 s.", "r²SCAN single point, 5 runs (64 atoms, spin-polarised): from 45 s (16 k-points) to 3.5 min (192 k-points) on 16 vCPUs (AMD EPYC), summing to 10 min.", "r²SCAN relaxation in a fixed cell, 5 runs (64 atoms, 16 k-points, spin-polarised): from 48 s (4 steps) to 74 s (5 steps) on 16 vCPUs (AMD EPYC), summing to 4.8 min.", "r²SCAN single point (64 atoms, 16 k-points, spin-polarised): 2.9 min on 16 vCPUs (AMD EPYC).", "r²SCAN single point (64 atoms, 16 k-points, spin-polarised): 14 min on 32 vCPUs (AMD EPYC).", "r²SCAN single point, with its SCF unconverged (64 atoms, 16 k-points, spin-polarised): 10 min on 16 vCPUs (AMD EPYC).", "Together these used 15 vCPU-hours.", "Its runs, timed or not, include those on the perfect crystal, but not any shared ones behind its elements' energies and its competing phases."]}}